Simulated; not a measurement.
{"formula": "NH4H2PO2", "space_group": "Cmme", "property": "spin–orbit splittings at the band edges", "method": {"name": "r²SCAN with spin–orbit coupling", "program": "dft", "known_error": "In our tests on 11 semiconductors with no atom heavier than tellurium, r²SCAN's split-off energies were typically 5% under the measured ones (in Carrier and Wei, arXiv:cond-mat/0403409), while its gaps are usually too narrow, and its spin splittings have had only one test against measurement (Sakano et al., arXiv:1205.3005)."}, "notes": ["The bands, and so the gap, were made self-consistent with spin–orbit coupling, with no atom moved.", "The crystal has an inversion, which with time reversal keeps every level twofold, so no band's spins are split.", "Coordinates of k are in the reciprocal axes of the conventional cell.", "The remaining notes are on the crystal's structure and ground state.", "In a crystal of molecules, the gap in r²SCAN+rVV10 was typically 35 to 45% narrower than by G₀W₀ in our tests."], "values": {"r²SCAN_gap_without_the_coupling_eV": 5.64, "r²SCAN_gap_with_the_coupling_eV": 5.64, "valence_top_at": "near k = (0, 0, 0.17)", "conduction_bottom_at": "Γ", "valence_spin_splitting_meV": 0, "valence_spin_splitting_coefficient_α_eV_Å": 0, "conduction_spin_splitting_meV": 0, "conduction_spin_splitting_coefficient_α_eV_Å": 0}, "structure": {"cell": {"a": 7.32, "b": 11.461, "c": 3.851}, "sites": [["N", "4a", 0.25, 0, 0], ["H", "8n", 0.1514, 0.25, 0.1995], ["H", "16o", 0.1676, 0.0522, 0.8453], ["P", "4g", 0, 0.25, 0.4266], ["O", "8m", 0, 0.1361, 0.6242]], "relaxed_in": "r²SCAN+rVV10", "starting_structure": "a measured one from the Crystallography Open Database"}, "ground_state": {"method": "r²SCAN+rVV10", "program": "dft", "energy_above_hull_meV_per_atom": 21, "magnetic_order": "none"}, "notes_on_the_results": {"notes": ["Without the coupling, neither edge is a threefold level that lies clear of the other bands, so no split-off energy is given.", "The remaining notes are on the crystal's structure and ground state.", "Its volume ends 5% smaller than in the measured structure from which it began. The calculation leaves out thermal and zero-point expansion."]}, "run_times": {"this_property": ["r²SCAN single point, 2 runs (20 atoms): 6 s (60 k-points) and 12 s (250 k-points) on 4 vCPUs (AMD EPYC).", "r²SCAN single point with band energies (20 atoms, 60 k-points, bands at 82 k-points): 5 s on 16 vCPUs (AMD EPYC).", "r²SCAN single point with band energies, 2 runs (20 atoms, 60 k-points): 7 s (bands at 8 k-points) and 8 s (bands at 20 k-points) on 4 vCPUs (AMD EPYC).", "r²SCAN+SOC single point with band energies (20 atoms, 60 k-points, with a search for the band edges over many further k-points): 8 s on 16 vCPUs (AMD EPYC).", "Together these used 5.7 vCPU-minutes."]}}